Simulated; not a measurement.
{"formula": "KTiS2", "space_group": "R3m", "property": "plasma frequency and Fermi velocity", "method": {"name": "r²SCAN", "program": "The DFT code and BoltzTraP2 26.3.1", "known_error": "In our tests on 28 metals, its plasma frequencies missed the measured ones by 13% in the median and were mostly too high, most of all in the magnets Fe and FeSn, at 1.7 and 2.6 times the measured."}, "notes": ["BoltzTraP2 interpolated the bands from 598 irreducible k-points. The sums over the Fermi surface are at 300 K, without spin–orbit coupling. The plasma frequency is Drude's, unscreened. All electrons are taken to have one mean free path λ, which isn't calculated. Correlations that make electrons heavier are left out.", "These are the figures of the magnetic order that is given, and can change much with that order.", "The remaining notes are on the crystal's structure and ground state.", "A real form can lie above another if it is made at high pressure or temperature. DFT can also misrank two forms, as r²SCAN puts rutile above anatase, and hcp Co above bcc.", "Without a U, r²SCAN can turn an insulating sulfide or selenide with moments into a metal, as r²SCAN did GaV₄S₈ in our tests, though most such metals had no gap in HSE06 either.", "r²SCAN can give a metal moments that are too large, or that the real one lacks, and can choose the wrong order."], "caution": "Some of these results are doubtful; see the notes after them.", "structure": {"cell": {"a": 3.639, "c": 22.005}, "sites": [["K", "3a", 0, 0, 0], ["Ti", "3a", 0, 0, 0.1689], ["S", "3a", 0, 0, 0.5646], ["S", "3a", 0, 0, 0.7725]], "relaxed_in": "r²SCAN", "starting_structure": "a calculated one from the Materials Project"}, "values": {"plasma_frequency_eV": 1.45, "rms_fermi_velocity_1e5_m_per_s": 2.44, "resistivity_times_mean_free_path_1e-16_ohm_m2": 58.9, "lowest_plasma_frequency_eV": 0.21, "highest_plasma_frequency_eV": 1.77, "resistivity_times_mean_free_path_along_best_axis_1e-16_ohm_m2": 39.7, "resistivity_times_mean_free_path_along_worst_axis_1e-16_ohm_m2": null, "spin_polarisation_of_current_percent": 100}, "ground_state": {"method": "r²SCAN", "program": "dft", "energy_above_hull_meV_per_atom": 48, "magnetic_order": "ferromagnetic", "kind_of_order_is_decided_in_this_method": false}, "notes_on_the_results": {"notes": ["The plasma frequency is 1.77 eV in the ab plane and 0.21 along c, with a root mean square of 1.45.", "The resistivity times λ is 39.7 × 10⁻¹⁶ Ω m² in the ab plane and 1900 along c, with a harmonic mean of 58.9. A product of over 999 isn't given as a value, since it is only rough, and the k-mesh's noise can make it far too low.", "The mean plasma frequency is 1.45 eV for the majority spin and 0.00 eV for the minority spin, which add in squares. In these sums the two spins have 0.28 and 0.00 states per eV and atom. With one relaxation time, the current's spin polarisation is 100%, in favour of the majority spin.", "In this method it has few carriers, whose number rests on a slight overlap of the bands, so these figures are only rough.", "The remaining notes are on the crystal's structure and ground state.", "Another structure of this formula, one from the Materials Project in space group R-3m, lies 14 meV per atom below the crystal.", "The magnetic order is undecided, since the lowest states are too close to rank with confidence.", "The Ti ions lie on a symmetry axis and, by a rough count from the net moment, may have their d level partly filled, and no run started from a Jahn–Teller distortion that alternates from ion to ion. So r²SCAN could have missed a gap that needs such a distortion, or an order of the orbitals or charges."]}, "run_times": {"this_property": ["r²SCAN single point with band energies, 5 runs (4 atoms, 3,136 k-points, spin-polarised): from 19 s (bands at 256 k-points) to 24 s (bands at 598 k-points) on 16 vCPUs (AMD EPYC), summing to 1.7 min.", "BoltzTraP2, band interpolation and Boltzmann transport, 3 runs (4 atoms, 4 bands): from 3 s (256 irreducible k-points) to 5 s (598 irreducible k-points) on 4 vCPUs (Intel Xeon), summing to 12 s.", "Together these used 28 vCPU-minutes."]}}